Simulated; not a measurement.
{"material": "Si/Si₀.₁₅₆₂₅Ge₀.₈₄₃₇₅ on Si₀.₇₅Ge₀.₂₅(110)", "family": "junctions of silicon, germanium and tin", "design": {"substrate": "Si0.75Ge0.25", "face": "110", "first": "Si", "second": "Si0.15625Ge0.84375"}, "junction": "Si/Si₀.₁₅₆₂₅Ge₀.₈₄₃₇₅ on Si₀.₇₅Ge₀.₂₅(110)", "substrate": "Si0.75Ge0.25", "face": "110", "method": "VASP. Each layer is strained to the substrate's lattice and relaxed in r²SCAN+rVV10. Its band edges are HSE06's, plus the shift that spin–orbit coupling gives the valence edge in r²SCAN. A superlattice of the two, relaxed in r²SCAN, lines them up. An alloy's conduction edge is the centre of its lowest unfolded valley. Its valence edge comes from the centre of its cell's three top levels, split again by the standard three-band formula, with its parents' calculated splitting under this strain and the cell's own strength of spin–orbit coupling.", "check_against_measurements": {"summary": "Against 19 measured junctions on (001), the barrier for holes missed by 0.10 eV on average, which passed narrowly. Most were measured by only one laboratory each, 17 have pure silicon as one side, and only three differ in tin, by up to 10%. The four barriers for electrons all join silicon to alloys with at most 35% germanium, so those in germanium-rich or tin alloys are unchecked, as are junctions of germanium with its tin alloys, the (110) face and the gaps.", "properties": {"barrier for holes": {"bar": "met", "least_change_taken_as_resolved": "0.2 eV"}, "barrier for electrons": {"bar": "missed, with only four measured junctions against the six needed, though those were 0.05 eV off on average", "least_change_taken_as_resolved": "0.2 eV"}}}, "limits": "The atoms are at rest and the interfaces abrupt. Each layer is taken as coherent and uniform, whether or not it could be grown so. This method's gaps are mostly too small, by up to about 0.3 eV in cubic III–V compounds, 0.5 in cubic II–VI ones and 0.9 in ZnO, so it can close a narrow gap that is really open. Against the centre of the top levels in cells of 256 atoms, in r²SCAN without spin–orbit coupling, an alloy's valence edge was mostly within 0.04 eV, but up to 0.12 too low in alloys of very unlike anions, whose highest, partly localised level lay up to 0.18 above it. The small cell also mixes the valleys, so the conduction edge can lie 0.3 eV above the cell's lowest level, and is then uncertain by about 0.1.", "definition": "A barrier is the step in energy that a carrier meets in passing from the first layer into the second, as the mean of the superlattice's two interfaces. For electrons it is the second layer's conduction edge less the first's, and for holes the first layer's valence edge less the second's.", "barriers_eV": {"HSE06": {"electrons": 0.315, "holes": -0.72}, "HSE06 with spin–orbit coupling": {"electrons": 0.315, "holes": -0.786}}, "alignment_as_calculated": "of type II, with electrons in the first layer and holes in the second, whose edges lie 0.27 eV apart", "first_layer": {"material": "Si", "cell": "four atoms", "unstrained_a_by_Vegards_law_A": 5.432, "mean_strain_in_plane_percent": 0.99, "strain_along_growth_axis_percent": -0.47, "mean_tensile_stress_in_plane_GPa": 2.2, "mean_bond_lengths_A": {"Si–Si": 2.364}, "band_gap_eV": {"HSE06": 1.056, "HSE06 with spin–orbit coupling": 1.052}, "HSE06_valleys_above_conduction_edge_eV": {"Δ": [-0.0, -0.0, 0.05], "X": [0.15, 0.15, 0.1], "L": [0.95, 0.95, 1.1, 1.1], "Γ": [2.07]}, "r2SCAN_splitting_of_top_two_valence_bands_eV": 0.118, "structure_before_relaxing": {"cell_A": [[3.879, 0.0, 0.0], [0.0, 5.486, 0.0], [0.0, 0.0, 3.818]], "symbols": ["Si", "Si", "Si", "Si"], "positions_A": [[0.0, 0.0, 0.955], [0.0, 1.372, 2.864], [1.94, 2.743, 2.864], [1.94, 4.114, 0.955]]}, "structure_after_relaxing": {"cell_A": [[3.879, 0.0, 0.0], [0.0, 5.486, 0.0], [0.0, 0.0, 3.823]], "symbols": ["Si", "Si", "Si", "Si"], "positions_A": [[0.0, -0.005, 0.956], [-0.0, 1.376, 2.867], [1.94, 2.738, 2.867], [1.94, 4.119, 0.956]]}}, "second_layer": {"material": "Si0.15625Ge0.84375", "cell": "one special quasirandom structure of 32 atoms", "unstrained_a_by_Vegards_law_A": 5.616, "mean_strain_in_plane_percent": -2.31, "strain_along_growth_axis_percent": 1.06, "mean_tensile_stress_in_plane_GPa": -4.4, "mean_bond_lengths_A": {"Ge–Ge": 2.416, "Si–Ge": 2.376, "Si–Si": 2.354}, "band_gap_eV": {"HSE06": 0.65, "HSE06 with spin–orbit coupling": 0.581}, "HSE06_valleys_above_conduction_edge_eV": {"Δ": [0.27, 0.27, 0.0], "X": [0.38, 0.4, 0.01], "L": [0.54, 0.55, 0.13, 0.13], "Γ": [0.9]}, "splitting_of_top_two_valence_bands_from_its_parents_under_this_strain_eV": 0.126, "small_cells_own_highest_level_above_the_valence_edge_eV": -0.005, "structure_before_relaxing": {"cell_A": [[7.758, 0.0, 0.0], [0.0, 10.972, 0.0], [0.0, 0.0, 8.055]], "symbols": ["Si", "Ge", "Ge", "Ge", "Ge", "Ge", "Si", "Si", "Si", "Ge", "Ge", "Ge", "Ge", "Ge", "Ge", "Ge", "Ge", "Ge", "Ge", "Ge", "Ge", "Ge", "Ge", "Ge", "Si", "Ge", "Ge", "Ge", "Ge", "Ge", "Ge", "Ge"], "positions_A": [[0.0, 0.0, 1.007], [0.0, 1.372, 3.02], [1.94, 2.743, 3.02], [1.94, 4.114, 1.007], [0.0, 0.0, 5.034], [0.0, 1.372, 7.048], [1.94, 2.743, 7.048], [1.94, 4.114, 5.034], [0.0, 5.486, 1.007], [0.0, 6.858, 3.02], [1.94, 8.229, 3.02], [1.94, 9.6, 1.007], [0.0, 5.486, 5.034], [0.0, 6.858, 7.048], [1.94, 8.229, 7.048], [1.94, 9.6, 5.034], [3.879, 0.0, 1.007], [3.879, 1.372, 3.02], [5.819, 2.743, 3.02], [5.819, 4.114, 1.007], [3.879, 0.0, 5.034], [3.879, 1.372, 7.048], [5.819, 2.743, 7.048], [5.819, 4.114, 5.034], [3.879, 5.486, 1.007], [3.879, 6.858, 3.02], [5.819, 8.229, 3.02], [5.819, 9.6, 1.007], [3.879, 5.486, 5.034], [3.879, 6.858, 7.048], [5.819, 8.229, 7.048], [5.819, 9.6, 5.034]]}, "structure_after_relaxing": {"cell_A": [[7.758, 0.0, 0.0], [0.0, 10.972, 0.0], [0.0, 0.0, 8.026]], "symbols": ["Si", "Ge", "Ge", "Ge", "Ge", "Ge", "Si", "Si", "Si", "Ge", "Ge", "Ge", "Ge", "Ge", "Ge", "Ge", "Ge", "Ge", "Ge", "Ge", "Ge", "Ge", "Ge", "Ge", "Si", "Ge", "Ge", "Ge", "Ge", "Ge", "Ge", "Ge"], "positions_A": [[0.008, 0.025, 0.999], [0.006, 1.348, 2.982], [1.934, 2.786, 3.025], [1.94, 4.121, 0.975], [0.003, 0.02, 5.02], [0.03, 1.369, 7.05], [1.934, 2.781, 7.008], [1.935, 4.076, 5.042], [0.006, 5.49, 1.0], [0.008, 6.809, 2.986], [1.936, 8.237, 2.998], [1.914, 9.61, 1.004], [0.03, 5.473, 5.022], [0.003, 6.816, 7.048], [1.936, 8.237, 7.035], [1.939, 9.575, 5.017], [3.872, 0.027, 0.999], [3.874, 1.372, 3.01], [5.824, 2.763, 2.998], [5.818, 4.146, 1.003], [3.876, 0.019, 5.02], [3.849, 1.393, 7.022], [5.823, 2.762, 7.035], [5.823, 4.095, 5.017], [3.873, 5.491, 1.0], [3.871, 6.816, 2.983], [5.823, 8.229, 3.001], [5.845, 9.617, 1.0], [3.849, 5.471, 5.021], [3.876, 6.822, 7.051], [5.822, 8.232, 7.032], [5.82, 9.579, 5.02]]}}, "superlattice_before_relaxing": {"cell_A": [[7.758, 0.0, 0.0], [0.0, 10.972, 0.0], [0.0, 0.0, 31.345]], "symbols": ["Si", "Si", "Si", "Si", "Si", "Si", "Si", "Si", "Si", "Si", "Si", "Si", "Si", "Si", "Si", "Si", "Si", "Si", "Si", "Si", "Si", "Si", "Si", "Si", "Si", "Si", "Si", "Si", "Si", "Si", "Si", "Si", "Si", "Si", "Si", "Si", "Si", "Si", "Si", "Si", "Si", "Si", "Si", "Si", "Si", "Si", "Si", "Si", "Si", "Si", "Si", "Si", "Si", "Si", "Si", "Si", "Si", "Si", "Si", "Si", "Si", "Si", "Si", "Si", "Si", "Ge", "Ge", "Ge", "Ge", "Ge", "Si", "Si", "Si", "Ge", "Ge", "Ge", "Ge", "Ge", "Ge", "Ge", "Ge", "Ge", "Ge", "Ge", "Ge", "Ge", "Ge", "Ge", "Si", "Ge", "Ge", "Ge", "Ge", "Ge", "Ge", "Ge", "Si", "Ge", "Ge", "Ge", "Ge", "Ge", "Si", "Si", "Si", "Ge", "Ge", "Ge", "Ge", "Ge", "Ge", "Ge", "Ge", "Ge", "Ge", "Ge", "Ge", "Ge", "Ge", "Ge", "Si", "Ge", "Ge", "Ge", "Ge", "Ge", "Ge", "Ge"], "positions_A": [[0.0, 10.967, 0.956], [0.0, 1.376, 2.867], [1.94, 2.738, 2.867], [1.94, 4.119, 0.956], [0.0, 10.967, 4.779], [0.0, 1.376, 6.69], [1.94, 2.738, 6.69], [1.94, 4.119, 4.779], [0.0, 10.967, 8.602], [0.0, 1.376, 10.513], [1.94, 2.738, 10.513], [1.94, 4.119, 8.602], [0.0, 10.967, 12.425], [0.0, 1.376, 14.336], [1.94, 2.738, 14.336], [1.94, 4.119, 12.425], [0.0, 5.481, 0.956], [0.0, 6.862, 2.867], [1.94, 8.224, 2.867], [1.94, 9.605, 0.956], [0.0, 5.481, 4.779], [0.0, 6.862, 6.69], [1.94, 8.224, 6.69], [1.94, 9.605, 4.779], [0.0, 5.481, 8.602], [0.0, 6.862, 10.513], [1.94, 8.224, 10.513], [1.94, 9.605, 8.602], [0.0, 5.481, 12.425], [0.0, 6.862, 14.336], [1.94, 8.224, 14.336], [1.94, 9.605, 12.425], [3.879, 10.967, 0.956], [3.879, 1.376, 2.867], [5.819, 2.738, 2.867], [5.819, 4.119, 0.956], [3.879, 10.967, 4.779], [3.879, 1.376, 6.69], [5.819, 2.738, 6.69], [5.819, 4.119, 4.779], [3.879, 10.967, 8.602], [3.879, 1.376, 10.513], [5.819, 2.738, 10.513], [5.819, 4.119, 8.602], [3.879, 10.967, 12.425], [3.879, 1.376, 14.336], [5.819, 2.738, 14.336], [5.819, 4.119, 12.425], [3.879, 5.481, 0.956], [3.879, 6.862, 2.867], [5.819, 8.224, 2.867], [5.819, 9.605, 0.956], [3.879, 5.481, 4.779], [3.879, 6.862, 6.69], [5.819, 8.224, 6.69], [5.819, 9.605, 4.779], [3.879, 5.481, 8.602], [3.879, 6.862, 10.513], [5.819, 8.224, 10.513], [5.819, 9.605, 8.602], [3.879, 5.481, 12.425], [3.879, 6.862, 14.336], [5.819, 8.224, 14.336], [5.819, 9.605, 12.425], [0.008, 0.025, 16.291], [0.006, 1.348, 18.274], [1.934, 2.786, 18.317], [1.94, 4.121, 16.267], [0.003, 0.02, 20.312], [0.03, 1.369, 22.342], [1.934, 2.781, 22.3], [1.935, 4.076, 20.334], [0.006, 5.49, 16.292], [0.008, 6.809, 18.278], [1.936, 8.237, 18.29], [1.914, 9.61, 16.296], [0.03, 5.473, 20.314], [0.003, 6.816, 22.34], [1.936, 8.237, 22.328], [1.939, 9.575, 20.309], [3.872, 0.027, 16.291], [3.874, 1.372, 18.302], [5.824, 2.763, 18.29], [5.818, 4.146, 16.295], [3.876, 0.019, 20.312], [3.849, 1.393, 22.314], [5.823, 2.762, 22.327], [5.823, 4.095, 20.309], [3.873, 5.491, 16.292], [3.871, 6.816, 18.275], [5.823, 8.229, 18.293], [5.845, 9.617, 16.292], [3.849, 5.471, 20.313], [3.876, 6.822, 22.344], [5.822, 8.232, 22.324], [5.82, 9.579, 20.312], [0.008, 0.025, 24.318], [0.006, 1.348, 26.301], [1.934, 2.786, 26.344], [1.94, 4.121, 24.293], [0.003, 0.02, 28.338], [0.03, 1.369, 30.368], [1.934, 2.781, 30.327], [1.935, 4.076, 28.361], [0.006, 5.49, 24.318], [0.008, 6.809, 26.305], [1.936, 8.237, 26.317], [1.914, 9.61, 24.322], [0.03, 5.473, 28.34], [0.003, 6.816, 30.367], [1.936, 8.237, 30.354], [1.939, 9.575, 28.335], [3.872, 0.027, 24.318], [3.874, 1.372, 26.329], [5.824, 2.763, 26.316], [5.818, 4.146, 24.321], [3.876, 0.019, 28.339], [3.849, 1.393, 30.341], [5.823, 2.762, 30.354], [5.823, 4.095, 28.336], [3.873, 5.491, 24.318], [3.871, 6.816, 26.302], [5.823, 8.229, 26.32], [5.845, 9.617, 24.319], [3.849, 5.471, 28.34], [3.876, 6.822, 30.37], [5.822, 8.232, 30.351], [5.82, 9.579, 28.338]]}, "superlattice_after_relaxing": {"cell_A": [[7.758, 0.0, 0.0], [0.0, 10.972, 0.0], [0.0, 0.0, 31.345]], "symbols": ["Si", "Si", "Si", "Si", "Si", "Si", "Si", "Si", "Si", "Si", "Si", "Si", "Si", "Si", "Si", "Si", "Si", "Si", "Si", "Si", "Si", "Si", "Si", "Si", "Si", "Si", "Si", "Si", "Si", "Si", "Si", "Si", "Si", "Si", "Si", "Si", "Si", "Si", "Si", "Si", "Si", "Si", "Si", "Si", "Si", "Si", "Si", "Si", "Si", "Si", "Si", "Si", "Si", "Si", "Si", "Si", "Si", "Si", "Si", "Si", "Si", "Si", "Si", "Si", "Si", "Ge", "Ge", "Ge", "Ge", "Ge", "Si", "Si", "Si", "Ge", "Ge", "Ge", "Ge", "Ge", "Ge", "Ge", "Ge", "Ge", "Ge", "Ge", "Ge", "Ge", "Ge", "Ge", "Si", "Ge", "Ge", "Ge", "Ge", "Ge", "Ge", "Ge", "Si", "Ge", "Ge", "Ge", "Ge", "Ge", "Si", "Si", "Si", "Ge", "Ge", "Ge", "Ge", "Ge", "Ge", "Ge", "Ge", "Ge", "Ge", "Ge", "Ge", "Ge", "Ge", "Ge", "Si", "Ge", "Ge", "Ge", "Ge", "Ge", "Ge", "Ge"], "positions_A": [[0.006, 10.962, 0.986], [-0.0, 1.378, 2.884], [1.94, 2.73, 2.868], [1.939, 4.109, 0.955], [-0.0, 10.962, 4.789], [0.0, 1.374, 6.697], [1.94, 2.736, 6.689], [1.939, 4.12, 4.776], [0.0, 10.964, 8.608], [0.0, 1.373, 10.52], [1.94, 2.733, 10.514], [1.94, 4.116, 8.603], [0.0, 10.96, 12.43], [-0.001, 1.378, 14.335], [1.936, 2.729, 14.321], [1.938, 4.119, 12.422], [0.005, 5.458, 0.992], [0.001, 6.864, 2.879], [1.94, 8.217, 2.887], [1.94, 9.62, 1.002], [-0.001, 5.479, 4.788], [0.0, 6.859, 6.699], [1.94, 8.22, 6.699], [1.94, 9.603, 4.792], [0.0, 5.477, 8.608], [0.0, 6.862, 10.516], [1.94, 8.221, 10.512], [1.94, 9.603, 8.605], [-0.0, 5.474, 12.422], [-0.0, 6.858, 14.328], [1.935, 8.203, 14.308], [1.939, 9.604, 12.419], [3.873, 10.962, 0.991], [3.879, 1.378, 2.887], [5.819, 2.731, 2.887], [5.819, 4.131, 0.999], [3.88, 10.962, 4.789], [3.879, 1.375, 6.695], [5.819, 2.735, 6.697], [5.819, 4.119, 4.79], [3.879, 10.964, 8.603], [3.879, 1.372, 10.512], [5.818, 2.732, 10.511], [5.819, 4.116, 8.605], [3.879, 10.961, 12.42], [3.88, 1.401, 14.302], [5.823, 2.731, 14.308], [5.821, 4.12, 12.413], [3.874, 5.458, 0.99], [3.878, 6.863, 2.879], [5.819, 8.221, 2.873], [5.818, 9.628, 0.983], [3.88, 5.479, 4.788], [3.879, 6.859, 6.699], [5.819, 8.219, 6.696], [5.819, 9.6, 4.786], [3.879, 5.477, 8.609], [3.879, 6.859, 10.52], [5.818, 8.221, 10.513], [5.819, 9.603, 8.604], [3.88, 5.475, 12.431], [3.88, 6.866, 14.336], [5.823, 8.206, 14.314], [5.819, 9.604, 12.421], [0.002, 0.029, 16.26], [0.006, 1.347, 18.254], [1.934, 2.795, 18.315], [1.94, 4.133, 16.267], [0.003, 0.027, 20.299], [0.031, 1.372, 22.334], [1.934, 2.784, 22.3], [1.935, 4.076, 20.335], [0.001, 5.513, 16.255], [0.007, 6.808, 18.262], [1.936, 8.244, 18.267], [1.912, 9.596, 16.247], [0.032, 5.476, 20.303], [0.003, 6.819, 22.333], [1.936, 8.242, 22.319], [1.938, 9.577, 20.293], [3.877, 0.031, 16.254], [3.873, 1.369, 18.278], [5.824, 2.77, 18.265], [5.818, 4.135, 16.247], [3.876, 0.025, 20.299], [3.848, 1.396, 22.308], [5.823, 2.766, 22.319], [5.823, 4.095, 20.294], [3.878, 5.514, 16.258], [3.872, 6.815, 18.26], [5.823, 8.232, 18.284], [5.846, 9.594, 16.263], [3.847, 5.474, 20.303], [3.876, 6.825, 22.335], [5.822, 8.237, 22.318], [5.82, 9.583, 20.302], [0.008, 0.029, 24.311], [0.006, 1.35, 26.296], [1.933, 2.792, 26.346], [1.94, 4.125, 24.293], [0.003, 0.026, 28.336], [0.032, 1.368, 30.37], [1.94, 2.789, 30.343], [1.937, 4.076, 28.367], [0.006, 5.495, 24.313], [0.008, 6.809, 26.303], [1.936, 8.241, 26.32], [1.913, 9.612, 24.32], [0.031, 5.48, 28.346], [0.004, 6.822, 30.377], [1.94, 8.257, 30.386], [1.939, 9.575, 28.346], [3.871, 0.032, 24.317], [3.873, 1.375, 26.333], [5.824, 2.769, 26.321], [5.818, 4.15, 24.319], [3.876, 0.025, 28.349], [3.847, 1.368, 30.379], [5.818, 2.768, 30.385], [5.822, 4.094, 28.351], [3.873, 5.496, 24.311], [3.871, 6.818, 26.295], [5.823, 8.232, 26.321], [5.846, 9.62, 24.317], [3.848, 5.477, 28.336], [3.875, 6.819, 30.371], [5.818, 8.249, 30.376], [5.819, 9.579, 28.346]]}, "run_times": ["r²SCAN+rVV10 relaxation of a strained layer in VASP, 2 runs (4 to 32 atoms): 63 to 1,947 s each on 16 vCPUs (AMD EPYC).", "r²SCAN and HSE06 levels of a strained layer in VASP, 2 runs (4 to 32 atoms): 29 to 4,330 s each on 16 vCPUs (AMD EPYC).", "r²SCAN levels of a strained layer, without and with spin–orbit coupling, in VASP, 2 runs (4 to 32 atoms): 26 to 760 s each on 16 vCPUs (AMD EPYC).", "r²SCAN relaxation of the superlattice in VASP (128 atoms): 1,276 s on 60 vCPUs (Intel Xeon)."]}